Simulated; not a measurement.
{"formula": "BaB2Se6", "space_group": "Cmce", "property": "point defect", "of": {"defect": "F on Se's site", "site": ["Se", "16g", 0.208, 0.1853, 0.5921]}, "method": {"name": "r²SCAN supercell at one k-point, searched from several starting structures in PBEsol, corrected for its size, and set against HSE06's band edges", "program": "VASP 6.6.1, with our DFT code for the band edges and the permittivity, and pydefect 0.10.1 for the correction"}, "notes": ["The remaining notes are on the crystal's structure and ground state.", "The gap in r²SCAN is typically 20 to 30% too narrow, by our tests."], "caution": "Some of these results are doubtful; see the notes after them.", "values": {"host_band_gap_eV": 2.71, "stable_charges": [1, 0, -1], "transition_levels": [{"charges": "+1/0", "above_valence_band_eV": 0.77, "below_conduction_band_eV": 1.94}, {"charges": "0/-1", "above_valence_band_eV": 0.84, "below_conduction_band_eV": 1.87}], "formation_energy_with_fermi_level_at_valence_band_top_eV": {"+1": 0.79, "0": 1.56, "-1": 2.4}, "formation_energy_with_fermi_level_in_mid_gap_eV": 1.05, "growth_for_these_energies": {"favours_the_defect": "most", "chemical_potentials_from_elements_at_0_K_eV": {"F": -4.11, "Se": -0.11}, "in_equilibrium_with": ["solid Ba₂B₄Se₁₃ from the Materials Project", "solid BaB₂Se₄ (structure by analogy)", "solid Ba(BF₄)₂ from the Materials Project"]}, "unpaired_electrons": {"+1": 0, "0": 1, "-1": 0}, "capture_of_a_carrier": {"charge_before": 0, "captures": "electron", "zero_phonon_line_eV": 1.87, "relaxation_energy_eV": 0.81, "mean_phonon_energy_meV": 31, "huang_rhys_factor": null, "classical_barrier_to_nonradiative_capture_eV": 0.34, "emission_peak_if_radiative_eV": 1.05, "emission_width_at_300_K_eV": 0.51}}, "structure": {"cell": {"a": 11.398, "b": 7.715, "c": 10.515}, "sites": [["Ba", "4a", 0, 0, 0], ["B", "8d", 0.3867, 0, 0], ["Se", "8f", 0, 0.0993, 0.3634], ["Se", "16g", 0.208, 0.1853, 0.5921]], "relaxed_in": "r²SCAN", "starting_structure": "a measured one from the Crystallography Open Database"}, "ground_state": {"method": "r²SCAN", "program": "our DFT code", "energy_above_hull_meV_per_atom": 4, "magnetic_order": "none"}, "notes_on_the_results": {"notes": ["Charges from +1 to −1 were calculated, in a supercell of 54 atoms whose images lie 10.5 Å apart. There, at one mean-value k-point, away from Γ, VASP relaxed 13 defect structures with PBEsol, and then, with r²SCAN, the best at each charge that the defect held. A relaxation stops, often at its first step in the second functional, once it is predicted to gain under 4 meV more in the first or 8 meV in the second, and that gain is counted. One that runs out of steps may have up to 50 meV left. The size correction (after Kumagai and Oba) uses a static permittivity taken as 10.9 to 18.0 by axis. In our DFT code's perturbation theory with r²SCAN a polar vibration is too near zero in frequency to fix the permittivity, and that vibration is taken as real and very soft. Of two sites it is on the one that is lowest at a charge of +1, by 0.18 eV in PBEsol. Its other charges were started only there, and on another site its levels may differ.", "Aligned by the mean electrostatic potential, HSE06's valence-band top lies 0.33 eV below r²SCAN's, and its conduction-band bottom 0.34 eV above r²SCAN's, whose gap is 2.03 eV with the supercell's settings. Unless it is said below, a deep level stays put while those edges move, so its depth changes by that edge's shift.", "At a charge of +1, it has 1 B at 1.41 Å, where Se had 1 B at 2.04 Å and 1 Se at 2.38 Å (of which 1 Se is now 3.07 Å away), and lies 0.8 Å off the site, and one Se atom has moved 0.8 Å away from the defect's site. At a charge of 0, with one unpaired electron and 86% of the atoms' spin on two Se, it has 1 B at 1.41 Å, where Se had 1 B at 2.04 Å and 1 Se at 2.38 Å (of which 1 Se is now 3.01 Å away), and lies 0.8 Å off the site. At a charge of −1, it has 1 B at 1.40 Å, where Se had 1 B at 2.04 Å and 1 Se at 2.38 Å (of which 1 Se is now 3.05 Å away), and lies 0.9 Å off the site, and one Ba atom has moved 0.7 Å towards the defect's site.", "These energies put the crystal 4 meV per atom above its competing phases of other formulas, which is within the functional's error, so it is taken as level with them, which narrows the chemical potentials' range or fixes them.", "At a charge of 0 the defect can capture an electron from the conduction-band bottom, which frees 1.87 eV. The atoms then move, by 12.5 amu^½ Å in mass-weighted distance, and give 0.81 eV to phonons, so the emission peaks at 1.05 eV. Of that relaxation, 0.19 eV is the correction for the cell's size, mostly for the ions' polarisation beyond it. The motion and its forces are only those within the cell. By the forces that set off that motion, the phonons' mean energy is 31 meV, and so the Huang–Rhys factor is 26. That makes the band 0.37 eV wide at half its height in the cold, and 0.51 eV at 300 K. The two states' parabolas cross 0.34 eV up, which is the classical barrier to capture without light. Any error in HSE06's gap passes into these energies. Stiff modes rule the phonons' mean energy, and far softer ones the atoms' motion, so that Huang–Rhys factor can't be trusted. The electron is taken from its band's edge, though by this method it first traps itself in this crystal, by 0.70 eV, which would lower the zero-phonon line by as much. In our tests in GaN, this method's emission peaks were 0.15 to 0.9 eV too low.", "F₂ is taken as no richer than at 1000 K and 1 bar, and all else is at 0 K. With the Fermi level less than 0.31 eV below the conduction-band bottom its energy is below zero, so it would form until it had pushed the Fermi level back.", "The charge 0 is stable by only 0.03 eV, which is within this method's error, so it may not be stable at all. Only the nearest neighbours are listed, so longer bonds may be left out. HSE06 often makes so wide a gap too narrow, by a few tenths of an eV or, in the widest, by over 2 eV, so levels may lie further from one edge or both than is given, and one just inside the true gap may be missed. The edges' error also passes into the formation energies of charged states, and of those with a shallow or localised carrier."], "on_the_method": {"known_error": "Twenty donors' levels were 0.15 eV from measured ones on average, but the seven deeper than 0.1 eV were 0.4 off and the worst 1.4; formation energies were 0.5 eV off for Schottky and Frenkel pairs, nearly all in halides, and a like calculation of neutral oxygen vacancies was 0.8 eV off."}}, "run_times": {"this_property": ["Our DFT code, r²SCAN single point, 2 runs (18 atoms): 11 s (24 k-points) and 25 s (96 k-points) on 4 vCPUs (AMD EPYC).", "Our DFT code, HSE06 single point with band energies (18 atoms, 24 k-points, bands at 3 k-points): 4.5 min on 16 vCPUs (AMD EPYC).", "Our DFT code, r²SCAN single point with band energies (18 atoms, 63 k-points, bands at 4 k-points): 19 s on 4 vCPUs (AMD EPYC).", "Our DFT code, r²SCAN DFPT Γ-point phonons, permittivity and Born charges with their ground state (18 atoms, 32 k-points, further k-points of its own for the field's response): 1.8 min on 16 vCPUs (AMD EPYC).", "Our DFT code, r²SCAN DFPT Γ-point phonons with their ground state (18 atoms, 144 k-points): 2.5 min on 16 vCPUs (AMD EPYC).", "pydefect, finite-size charge corrections, 13 runs: 2 s each on 4 vCPUs (Intel Xeon), summing to 26 s.", "Its runs, timed or not, include those on the perfect crystal, and any on an element, but not those behind its hull of competing phases."]}}